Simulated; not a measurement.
{"formula": "C15H15Cl2N3O4", "space_group": "P-1", "property": "orbital make-up of the electronic states", "method": {"name": "r²SCAN+rVV10, with Löwdin's projections of the states", "program": "our DFT code", "known_error": "In our tests on 61 crystals, our DFT code and VASP agreed within 0.05 eV on a centre and 1 point on a share nine times in ten, but another choice of orbitals often changes a share by 10 to 60% of itself, and typically moves a centre by 0.1 eV, or by 0.3 for an early metal's d and 0.7 for a metal's p."}, "notes": ["Our DFT code projects the states on free atoms' orbitals, made orthogonal by Löwdin's method, and our own script averages over energy, so counts and shares are approximate.", "A shell's centre is the mean energy of the middle 80% of its filled states, over all its element's atoms, and its marks are the means around their 10% and 90% points. Its count includes its share of the bonds, so a formally empty shell has one too.", "What a shell has below the lowest energy that is counted, as in the 2s bands of N, O and F, is left out, so its count can be short.", "Energies are from the valence-band top, and states are counted down to −12 eV. A shell may have gaps between its marks, so its centre is a mean and needn't be a level. Weight in a distant band can pull a mark far out, and the centre too.", "The shares of the highest filled and the lowest empty state are means over any states that are degenerate with them. Those within 0.3 eV can differ, since a flatter band nearby can outweigh that state.", "The rest of the states lies in shells that aren't named, such as most elements' outer s, or in no orbital, as between the atoms.", "The remaining notes are on the crystal's structure and ground state.", "In a crystal of molecules, the gap in r²SCAN+rVV10 was typically 35 to 45% narrower than by G₀W₀ in our tests."], "caution": "The crystal's structure or ground state is in some doubt; see the notes after the results.", "structure": {"cell": {"a": 8.256, "b": 9.583, "c": 11.783, "alpha": 84.47, "beta": 68.86, "gamma": 65.98}, "sites": [["C", "2i", 0.1065, 0.1932, 0.171], ["C", "2i", 0.1785, 0.5465, 0.5254], ["C", "2i", 0.199, 0.4007, 0.1079], ["C", "2i", 0.2021, 0.0833, 0.6014], ["C", "2i", 0.2159, 0.97, 0.5295], ["C", "2i", 0.239, 0.5182, 0.1357], ["C", "2i", 0.2479, 0.469, 0.9145], ["C", "2i", 0.2665, 0.1978, 0.55], ["C", "2i", 0.2835, 0.6075, 0.0395], ["C", "2i", 0.3044, 0.4246, 0.5847], ["C", "2i", 0.3103, 0.4973, 0.6923], ["C", "2i", 0.2994, 0.9696, 0.4038], ["C", "2i", 0.3562, 0.1911, 0.4241], ["C", "2i", 0.3527, 0.8224, 0.9644], ["C", "2i", 0.3724, 0.077, 0.3513], ["H", "2i", -0.0165, 0.2408, 0.1428], ["H", "2i", 0.0348, 0.6009, 0.591], ["H", "2i", 0.0753, 0.1367, 0.2556], ["H", "2i", 0.1743, 0.4973, 0.4475], ["H", "2i", 0.1664, 0.8823, 0.5712], ["H", "2i", 0.2268, 0.1121, 0.0999], ["H", "2i", 0.2151, 0.3481, 0.7987], ["H", "2i", 0.2365, 0.538, 0.2252], ["H", "2i", 0.2362, 0.6328, 0.4928], ["H", "2i", 0.2138, 0.9049, 0.9653], ["H", "2i", 0.4167, 0.2727, 0.3817], ["H", "2i", 0.4281, 0.8804, 0.9861], ["H", "2i", 0.4505, 0.3745, 0.5201], ["H", "2i", 0.4324, 0.761, 0.8754], ["H", "2i", 0.4415, 0.0723, 0.2536], ["O", "2i", 0.1535, 0.312, 0.1978], ["O", "2i", 0.2377, 0.3061, 0.6292], ["O", "2i", 0.3299, 0.7191, 0.0592], ["O", "2i", 0.3653, 0.6006, 0.6749], ["N", "2i", 0.2055, 0.3723, 0.9977], ["N", "2i", 0.2492, 0.4377, 0.8016], ["N", "2i", 0.2845, 0.5869, 0.929], ["Cl", "2i", 0.1112, 0.0813, 0.7584], ["Cl", "2i", 0.3133, 0.8332, 0.3097]], "relaxed_in": "r²SCAN+rVV10", "starting_structure": "a measured one from the Crystallography Open Database"}, "values": {"filled_shells": {"C 2p": {"electrons_per_atom": 2.6, "centre_eV": -5.39, "lower_mark_eV": -9.3, "upper_mark_eV": -1.5}, "H 1s": {"electrons_per_atom": 0.7, "centre_eV": -5.58, "lower_mark_eV": -9.6, "upper_mark_eV": -3.0}, "O 2p": {"electrons_per_atom": 4.3, "centre_eV": -4.32, "lower_mark_eV": -8.2, "upper_mark_eV": -0.9}, "N 2p": {"electrons_per_atom": 3.6, "centre_eV": -4.27, "lower_mark_eV": -9.9, "upper_mark_eV": -0.9}, "Cl 3p": {"electrons_per_atom": 5.1, "centre_eV": -3.3, "lower_mark_eV": -6.6, "upper_mark_eV": -1.6}}, "shares_within_0.3_eV_of_the_valence_band_top_percent": {"C 2p": 56, "O 2p": 21, "Cl 3p": 14, "N 2p": 7, "H 1s": 1, "the rest": 1}, "shares_within_0.3_eV_of_the_conduction_band_bottom_percent": {"C 2p": 76, "O 2p": 7, "N 2p": 7, "H 1s": 2, "Cl 3p": 1, "the rest": 7}, "shares_of_the_highest_filled_state_percent": {"C 2p": 59, "Cl 3p": 20, "O 2p": 17, "N 2p": 2, "H 1s": 1, "the rest": 1}, "shares_of_the_lowest_empty_state_percent": {"C 2p": 67, "O 2p": 13, "N 2p": 11, "H 1s": 2, "the rest": 6}}, "ground_state": {"method": "r²SCAN+rVV10", "program": "our DFT code", "energy_above_hull_meV_per_atom": 303, "magnetic_order": "none"}, "notes_on_the_results": {"notes": ["The remaining notes are on the crystal's structure and ground state.", "The crystal's relaxation moved far from the starting structure.", "Its volume ends 9% smaller than in the measured structure from which it began. The calculation leaves out thermal and zero-point expansion."]}, "run_times": {"this_property": ["Our DFT code, r²SCAN+rVV10 single point with density of states (78 atoms, 36 k-points, 280-point k-mesh for the density of states): 5.8 min on 16 vCPUs (Intel Xeon)."]}}